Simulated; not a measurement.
{"formula": "Cd7ZnTe8", "space_group": "F-43m", "property": "point defect", "of": {"defect": "interstitial H"}, "method": {"name": "r²SCAN+rVV10 supercell at one k-point, searched from several starting structures in PBEsol, corrected for its size, and set against HSE06's band edges", "program": "VASP 6.6.1, with our DFT code for the band edges and the permittivity, and pydefect 0.10.1 for the correction", "known_error": "Hydrogen's levels were 0.07 eV from measured ones on average in eight semiconductors; formation energies were 0.5 eV off for Schottky and Frenkel pairs, nearly all in halides, and a like calculation of neutral oxygen vacancies was 0.8 eV off."}, "notes": ["Charges from +1 to −1 were calculated, in a supercell of 64 atoms whose images lie 12.9 Å apart. There, at one mean-value k-point, away from Γ, VASP relaxed twelve defect structures with PBEsol, and then, with r²SCAN+rVV10, the best at each charge that the defect held. A relaxation stops, often at its first step in the second functional, once it is predicted to gain under 4 meV more in the first or 8 meV in the second, and that gain is counted. One that runs out of steps may have up to 50 meV left. The size correction (after Kumagai and Oba) uses a static permittivity of 10.5.", "H₂ is taken as no richer than at 1000 K and 1 bar, and all else is at 0 K.", "Only its likeliest places were calculated, so a lower one may have been missed. Only the nearest neighbours are listed, so longer bonds may be left out.", "The remaining notes are on the crystal's structure and ground state.", "Without spin–orbit coupling, a narrow gap in r²SCAN+rVV10 of a compound of Sb, Te, Hg or Tl can be too wide as well as too narrow.", "With spin–orbit coupling a gap in r²SCAN+rVV10 is usually too narrow, so it needn't be nearer the real one than the gap without."], "caution": "The crystal's structure or ground state is in some doubt; see the notes after the results.", "values": {"host_band_gap_eV": 1.61, "stable_charges": [1, -1], "transition_levels": [{"charges": "+1/-1", "above_valence_band_eV": 1.02, "below_conduction_band_eV": 0.59}], "formation_energy_with_fermi_level_at_valence_band_top_eV": {"+1": 1.04, "-1": 3.07}, "formation_energy_with_fermi_level_in_mid_gap_eV": 1.84, "growth_for_these_energies": {"favours_the_defect": "most", "chemical_potentials_from_elements_at_0_K_eV": {"H": -0.71}, "in_equilibrium_with": ["H₂ gas at 1000 K and 1 bar"]}}, "structure": {"cell": {"a": 12.924}, "sites": [["Cd", "4a", 0, 0, 0], ["Cd", "24g", 0.0015, 0.25, 0.25], ["Zn", "4b", 0.5, 0.5, 0.5], ["Te", "16e", 0.3804, 0.3804, 0.3804], ["Te", "16e", 0.8749, 0.8749, 0.8749]], "relaxed_in": "r²SCAN+rVV10", "starting_structure": "an ordered model of a disordered alloy, made by putting other elements into a structure from the Materials Project or the Crystallography Open Database and relaxing it with the learned potential PET-OMat"}, "ground_state": {"method": "r²SCAN+rVV10", "program": "our DFT code", "energy_above_hull_meV_per_atom": 7, "magnetic_order": "none"}, "notes_on_the_results": {"notes": ["Aligned by the mean electrostatic potential, HSE06's valence-band top lies 0.22 eV below r²SCAN+rVV10's, and its conduction-band bottom 0.20 eV above r²SCAN+rVV10's, whose gap is 1.18 eV with the supercell's settings. These values leave out spin–orbit coupling, which narrows the ground state's gap by 0.26 eV. Unless it is said below, a deep level stays put while those edges move, so its depth changes by that edge's shift.", "The level (+1/−1) takes more than one electron at once (negative U), and there the charge 0 lies 0.20 eV higher with its electron self-trapped (and its self-interaction taken out).", "At a charge of +1, it has 1 Te at 1.69 Å. At a charge of −1, it has 1 Zn at 1.60 Å, and one Zn atom has moved 1.4 Å towards it.", "The following capture's numbers are only for information, and aren't settled, since one of its two states is never stable. At a charge of 0 the defect can capture a hole from the valence-band top, which frees 1.22 eV. The atoms then move, by 3.9 amu^½ Å in mass-weighted distance, and give 0.60 eV to phonons, so the emission peaks at 0.61 eV. Of that relaxation, 0.05 eV is the correction for the cell's size, mostly for the ions' polarisation beyond it. The motion and its forces are only those within the cell. By the forces that set off that motion, the phonons' mean energy is 128 meV, and so the Huang–Rhys factor is 4.7. That makes the band 0.66 eV wide at half its height in the cold, and 0.66 eV at 300 K. The two states' parabolas cross 0.16 eV up, which is the classical barrier to capture without light. Any error in HSE06's gap passes into these energies. This capture is at the level (+1/0), 1.22 eV above the valence-band top and 0.39 eV below the conduction-band bottom. That isn't among the levels above, since the state at a charge of 0 misses being stable by 0.20 eV where it comes nearest. In that state the electron traps itself. 37% of its orbital is on one Te, with 19% on one Zn and 11% on one H nearby. The Te's bond to H, of 1.69 Å, lengthens by 0.29 Å, and its 3 bonds to Cd, of 2.89 Å, shorten by 0.07 Å.", "With the Fermi level at the valence-band top, the formation energy is 2.26 eV at a charge of 0. By these runs that charge is never stable.", "The remaining notes are on the crystal's structure and ground state.", "The ground state's band edges weren't searched for again with spin–orbit coupling, so its gap with that may be too wide."]}, "run_times": {"this_property": ["Our DFT code, r²SCAN single point, 2 runs (16 atoms): 9 s (16 k-points) and 15 s (4×4×4 k-mesh) on 4 vCPUs (AMD EPYC).", "Our DFT code, r²SCAN single point with band energies, 3 runs (16 atoms): from 8 s (16 k-points, bands at 2 k-points) to 26 s (16 k-points, bands at 22 k-points) on 4 vCPUs (AMD EPYC), summing to 53 s.", "Our DFT code, HSE06 single point (16 atoms, 3×3×3 k-mesh): 67 s on 16 vCPUs (AMD EPYC).", "Our DFT code, r²SCAN DFPT Γ-point phonons, permittivity and Born charges with their ground state (16 atoms, 4×4×4 k-mesh, 4×4×4 k-mesh for the density and further k-points of its own for the field's response): 3.0 min on 16 vCPUs (AMD EPYC).", "pydefect, finite-size charge corrections, 17 runs: 2 to 4 s each on 4 vCPUs (AMD EPYC), summing to 41 s.", "Its runs, timed or not, include those on the perfect crystal, and any on an element, but not those behind its hull of competing phases."]}}